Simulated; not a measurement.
{"formula": "Ba2Ti3S8", "space_group": "C2/m", "property": "spin–orbit splittings at the band edges", "method": {"name": "r²SCAN with spin–orbit coupling", "program": "dft", "known_error": "In our tests on 11 semiconductors with no atom heavier than tellurium, r²SCAN's split-off energies were typically 5% under the measured ones (in Carrier and Wei, arXiv:cond-mat/0403409), while its gaps are usually too narrow, and its spin splittings have had only one test against measurement (Sakano et al., arXiv:1205.3005)."}, "notes": ["The bands, and so the gap, were made self-consistent with spin–orbit coupling, with no atom moved.", "The crystal has an inversion, which with time reversal keeps every level twofold, so no band's spins are split.", "Coordinates of k are in the reciprocal axes of the conventional cell."], "caution": "The crystal's structure or ground state is in some doubt; see the notes after the results.", "structure": {"cell": {"a": 14.73, "b": 7.216, "c": 6.308, "beta": 107.39}, "sites": [["Ba", "4i", 0.2593, 0, 0.8192], ["Ti", "2a", 0, 0, 0], ["Ti", "4h", 0, 0.2615, 0.5], ["S", "4i", 0.0949, 0, 0.3891], ["S", "4i", 0.3947, 0, 0.533], ["S", "8j", 0.0928, 0.2353, 0.888]], "relaxed_in": "r²SCAN+rVV10", "starting_structure": "a calculated one from the Alexandria database"}, "values": {"r²SCAN_gap_without_the_coupling_eV": 0.94, "r²SCAN_gap_with_the_coupling_eV": 0.93, "valence_top_at": "near k = (0.42, 0, −0.04)", "conduction_bottom_at": "Γ", "valence_spin_splitting_meV": 0, "valence_spin_splitting_coefficient_α_eV_Å": 0, "conduction_spin_splitting_meV": 0, "conduction_spin_splitting_coefficient_α_eV_Å": 0}, "ground_state": {"method": "r²SCAN+rVV10", "program": "dft", "energy_above_hull_meV_per_atom": 104, "magnetic_order": "none"}, "notes_on_the_results": {"notes": ["Without the coupling, neither edge is a threefold level that lies clear of the other bands, so no split-off energy is given.", "The remaining notes are on the crystal's structure and ground state.", "At its size, the gap in r²SCAN+rVV10 is typically 20 to 40% too narrow, by our tests, and can be under half the real one."]}, "run_times": {"this_property": ["r²SCAN single point, 2 runs (13 atoms): 8 s (32 k-points) and 17 s (120 k-points) on 4 vCPUs (AMD EPYC).", "r²SCAN single point with band energies (13 atoms, 75 k-points, bands at 114 k-points): 12 s on 16 vCPUs (AMD EPYC).", "r²SCAN single point with band energies, 2 runs (13 atoms, 75 k-points): 12 s (bands at 11 k-points) and 14 s (bands at 16 k-points) on 4 vCPUs (AMD EPYC).", "r²SCAN+SOC single point with band energies (13 atoms, 48 k-points, with a search for the band edges over many further k-points): 18 s on 16 vCPUs (AMD EPYC).", "Together these used 11 vCPU-minutes."]}}